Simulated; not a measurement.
{"material": "amorphous SiO₂/largely crystalline HfO₂ with an oxide layer of 50% In and 50% Mo", "family": "dipole layers between amorphous silica and largely crystalline hafnia", "design": {"dopant": "Mo", "codopant": "In", "share": 50}, "added_cations_1e14_per_cm2": {"In": 3.63, "Mo": 3.63}, "method": "Learned potentials made this structure. NEP89 quenched the two films, and PET-MAD relaxed them, and then, with every mass set to 25 u, melted the middle of the stack at 5000 K, held it at 3200 K for 4.5 ps, cooled it to 1400 K in 9 ps and then to 100 K, and relaxed it. r²SCAN at 500 eV (PAW, Γ point, dipole correction) then relaxed it for up to 12 steps, towards 0.12 eV/Å. Atoms tagged 0 stayed where the potentials put them, and those tagged 2 moved as one body. The undoped stacks' and crystalline oxides' values were calculated beforehand in the DFT code, with the same PAW files. A threshold shift is the vacuum step of a blank, which is the same stack with a layer of HfO₂, less this stack's.", "check_against_measurements": "This method missed its check: for six elements, differences between mean shifts were 0.32 V off, where 0.25 was allowed and predicting no change gives 0.44. That supports a large change's direction, and not its size. The other quantities are unchecked. No measured shift was compared for In. No measured shift was compared for Mo.", "limits": "There is no silicon channel, gate metal or fixed charge, and the layer was put at the interface by hand. The potentials have no explicit long-range electrostatics. PET-MAD's energies favour large dipoles more than r²SCAN's do, so it probably exaggerates differences between layers. The slab's free faces can set its gap. The melt's height is fixed by an assumed volume for each oxide, which the added thickness mostly repeats.", "note": "This is one small glass. Its step scatters from glass to glass by 0.6 to 1.2 V, depending on the layer, so only the mean of many is a prediction. A state's shares are as the DFT code divides it among the atoms, and another division would give other shares.", "zero_of_the_shifts": "The blank only adds HfO₂ to HfO₂, which should shift nothing, yet its vacuum step lies 0.26 ± 0.05 V from that of the stack with no layer, for an unknown cause. So the zero of these shifts is unsure by about that much, and those from the blank were mostly more negative than the measured ones. This layer's mean shift is negative from the blank and positive from the stack with no layer, so the calculation doesn't show which way it moves a threshold.", "threshold_shift_of_all_cells_V": {"mean": -0.236, "standard_error": 0.079, "cells": 126, "mean_from_the_stack_with_no_layer": 0.022}, "r2SCAN": {"vacuum_step_hafnia_less_silica_eV": -1.301, "slab_gap_eV": 2.377, "highest_filled_state_shares": {"O": 0.95, "Si": 0.0, "Hf": 0.02, "Mo": 0.01, "In": 0.02}, "lowest_empty_state_shares": {"O": 0.36, "Si": 0.01, "Hf": 0.01, "Mo": 0.59, "In": 0.03}, "threshold_shift_V": -0.219, "largest_force_left_eV_per_angstrom": 0.113, "dopants": {"In": {"effective_coordination_number": 5.23, "oxygen_bond_angstrom": 2.138, "share_of_its_oxygens_on_Si": 0.06, "share_of_its_oxygens_on_Hf": 0.67}, "Mo": {"effective_coordination_number": 4.18, "oxygen_bond_angstrom": 1.8, "share_of_its_oxygens_on_Si": 0.18, "share_of_its_oxygens_on_Hf": 0.35}}, "Si_O_Si_bridges": 46, "oxygens_on_one_Si": 4, "O_O_bonds": 0}, "structure_from_the_learned_potentials": {"cell_angstrom": [10.5, 10.5, 30.0], "elements": "O Si O Si O O O Si O O Si Si O O Si Si O Si O Si O O O O O O Si O O Si Si O Si O O O O O O O O O Si O Si Si Si Si O O O O O O O O Si Si O O O O Si Si O O Si O O O O Si O O Hf O Hf O O O O O O O Hf Hf O Hf O O O O O O O O O O O Hf O Hf O O O Hf Hf O Hf O Hf O O O O Hf O O O O O Hf Hf Hf O Hf O Hf O O O O O Hf Hf O Hf Hf Hf O Hf O Hf O O O Mo O Mo O O O O O In O Mo O O O O In O O Mo In O In O O", "tags": "10011010111001110001011000111001110010000001100101111000100010110011111012112111111111122212211122222221211122212221212122211111222121122221112211111111111111111111111111", "positions_angstrom": [[6.441, 1.934, 12.289], [8.084, 5.656, 6.631], [2.458, 1.23, 7.827], [1.556, 1.215, 12.133], [4.032, 6.109, 9.96], [4.621, 7.228, 5.536], [2.461, 3.138, 9.847], [8.967, 0.831, 7.215], [3.838, 7.097, 12.32], [1.609, 10.468, 13.207], [3.136, 3.374, 11.283], [7.81, 8.662, 6.832], [7.625, 8.585, 8.465], [8.273, 6.868, 10.511], [3.011, 6.233, 11.233], [6.568, 9.191, 9.624], [8.011, 5.58, 8.259], [2.859, 3.557, 5.798], [8.404, 7.239, 6.304], [8.004, 6.876, 12.118], [5.014, 1.647, 7.273], [8.359, 8.357, 12.644], [8.79, 3.014, 12.716], [6.356, 9.006, 6.2], [0.539, 3.223, 7.995], [4.599, 8.04, 7.999], [6.08, 2.976, 11.092], [9.506, 4.55, 10.404], [6.442, 6.626, 12.452], [5.016, 5.669, 5.95], [3.93, 6.607, 8.425], [7.431, 10.058, 10.694], [1.226, 7.389, 9.24], [2.522, 4.795, 11.828], [9.648, 1.973, 6.266], [4.716, 5.544, 7.528], [1.143, 0.786, 10.591], [10.43, 6.488, 8.983], [6.643, 5.344, 5.866], [5.637, 10.237, 8.789], [2.336, 6.854, 8.183], [2.965, 3.714, 7.409], [6.07, 1.26, 8.42], [7.154, 4.166, 11.115], [5.314, 7.747, 12.195], [10.417, 3.417, 6.476], [4.815, 8.59, 6.47], [8.551, 9.737, 11.817], [9.85, 0.458, 8.509], [9.876, 9.596, 10.941], [8.536, 0.414, 12.919], [0.222, 1.04, 15.334], [1.732, 7.093, 10.759], [3.967, 4.629, 5.203], [7.546, 1.38, 7.773], [0.984, 8.976, 9.075], [7.8, 1.824, 13.162], [3.644, 0.997, 6.685], [3.87, 9.921, 6.255], [9.304, 4.615, 6.246], [4.693, 3.712, 11.306], [1.226, 3.705, 5.494], [9.045, 5.847, 9.494], [8.639, 4.286, 11.758], [8.76, 9.914, 6.427], [3.258, 1.998, 5.438], [0.209, 10.252, 9.718], [5.076, 8.926, 16.665], [6.015, 2.225, 9.684], [5.616, 8.365, 10.704], [8.355, 0.704, 17.018], [2.073, 2.758, 8.361], [1.219, 9.776, 17.172], [3.162, 9.117, 22.975], [3.495, 1.793, 17.172], [10.308, 4.198, 15.534], [1.41, 8.002, 23.261], [3.057, 5.055, 18.891], [1.307, 5.208, 20.685], [4.703, 3.548, 17.434], [10.244, 7.696, 19.07], [1.488, 10.454, 20.501], [4.804, 5.286, 20.828], [3.604, 0.134, 18.697], [3.233, 1.046, 20.642], [3.096, 6.464, 20.564], [4.96, 2.467, 21.124], [10.161, 0.089, 24.364], [8.409, 4.187, 24.79], [4.908, 4.186, 24.797], [1.51, 2.488, 17.538], [8.412, 1.381, 24.739], [1.412, 9.441, 24.788], [4.871, 7.768, 21.045], [1.534, 6.16, 16.63], [1.381, 2.457, 21.091], [10.16, 9.117, 22.974], [8.409, 9.439, 24.79], [4.91, 6.63, 24.74], [3.162, 5.337, 24.366], [10.157, 1.34, 22.779], [3.162, 0.086, 24.366], [1.407, 6.631, 24.733], [8.378, 2.52, 21.109], [1.406, 1.382, 24.736], [10.09, 1.032, 20.72], [10.19, 6.473, 20.68], [3.028, 1.942, 12.036], [6.66, 0.087, 24.366], [3.163, 3.867, 22.975], [8.409, 2.751, 23.264], [6.656, 4.937, 19.157], [6.656, 3.868, 22.976], [3.162, 1.34, 22.784], [4.911, 9.438, 24.793], [1.422, 3.6, 19.392], [6.655, 6.591, 22.784], [8.407, 7.682, 21.141], [6.658, 9.118, 22.974], [8.399, 10.484, 21.038], [10.16, 6.589, 22.78], [8.409, 8.002, 23.264], [6.659, 5.336, 24.368], [1.328, 9.007, 19.034], [5.59, 1.267, 16.758], [4.966, 9.074, 19.337], [6.591, 7.693, 19.115], [6.667, 1.037, 20.684], [1.413, 4.189, 24.79], [3.162, 6.59, 22.782], [4.914, 1.381, 24.742], [0.253, 8.779, 14.926], [8.412, 6.628, 24.734], [4.986, 3.784, 19.458], [6.646, 6.384, 20.621], [10.161, 3.865, 22.974], [4.91, 8.0, 23.265], [1.412, 2.751, 23.262], [10.161, 5.337, 24.363], [6.661, 2.4, 19.16], [8.303, 3.701, 19.379], [4.881, 10.385, 20.933], [4.909, 2.75, 23.266], [6.659, 1.342, 22.782], [7.423, 2.022, 14.737], [2.888, 0.653, 15.671], [4.501, 8.182, 15.231], [9.198, 6.64, 16.427], [10.384, 5.494, 16.755], [3.117, 7.917, 19.073], [1.421, 7.744, 21.11], [8.575, 5.219, 20.684], [2.824, 8.586, 15.027], [5.35, 8.665, 13.592], [10.468, 1.058, 17.458], [10.035, 2.414, 19.19], [1.357, 10.05, 15.055], [3.227, 2.554, 19.299], [7.958, 3.419, 17.201], [8.799, 5.603, 12.715], [0.702, 2.382, 12.823], [3.402, 5.046, 16.732], [2.982, 3.392, 15.547], [9.973, 10.256, 19.045], [7.207, 1.93, 16.566], [8.328, 8.97, 19.416], [4.504, 6.448, 15.593], [1.229, 2.855, 14.729], [10.199, 4.836, 18.51], [6.639, 10.218, 19.105]]}, "structure_after_r2SCAN": {"cell_angstrom": [10.5, 10.5, 30.0], "elements": "O Si O Si O O O Si O O Si Si O O Si Si O Si O Si O O O O O O Si O O Si Si O Si O O O O O O O O O Si O Si Si Si Si O O O O O O O O Si Si O O O O Si Si O O Si O O O O Si O O Hf O Hf O O O O O O O Hf Hf O Hf O O O O O O O O O O O Hf O Hf O O O Hf Hf O Hf O Hf O O O O Hf O O O O O Hf Hf Hf O Hf O Hf O O O O O Hf Hf O Hf Hf Hf O Hf O Hf O O O Mo O Mo O O O O O In O Mo O O O O In O O Mo In O In O O", "tags": "10011010111001110001011000111001110010000001100101111000100010110011111012112111111111122212211122222221211122212221212122211111222121122221112211111111111111111111111111", "positions_angstrom": [[6.416, 1.92, 12.155], [8.084, 5.656, 6.631], [2.458, 1.23, 7.827], [1.654, 1.217, 11.907], [4.027, 6.113, 9.959], [4.621, 7.228, 5.536], [2.463, 3.216, 9.829], [8.967, 0.831, 7.215], [3.875, 7.111, 12.307], [1.599, 10.428, 12.904], [3.162, 3.408, 11.263], [7.81, 8.662, 6.832], [7.625, 8.585, 8.465], [8.294, 6.853, 10.5], [3.015, 6.243, 11.236], [6.577, 9.186, 9.603], [8.011, 5.58, 8.259], [2.859, 3.557, 5.798], [8.404, 7.239, 6.304], [8.052, 6.854, 12.106], [5.014, 1.647, 7.273], [8.457, 8.326, 12.608], [8.816, 2.923, 12.58], [6.356, 9.006, 6.2], [0.539, 3.223, 7.995], [4.599, 8.04, 7.999], [6.07, 3.028, 11.029], [9.528, 4.523, 10.354], [6.481, 6.65, 12.443], [5.016, 5.669, 5.95], [3.93, 6.607, 8.425], [7.443, 10.01, 10.693], [1.227, 7.389, 9.239], [2.54, 4.813, 11.853], [9.648, 1.973, 6.266], [4.716, 5.544, 7.528], [1.283, 0.81, 10.366], [10.43, 6.488, 8.983], [6.643, 5.344, 5.866], [5.637, 10.237, 8.789], [2.336, 6.854, 8.183], [2.965, 3.714, 7.409], [6.07, 1.26, 8.42], [7.172, 4.188, 11.071], [5.353, 7.746, 12.115], [10.417, 3.417, 6.476], [4.815, 8.59, 6.47], [8.569, 9.736, 11.822], [9.85, 0.458, 8.509], [9.925, 9.76, 10.98], [8.414, 0.37, 12.956], [0.019, 0.986, 14.885], [1.736, 7.102, 10.761], [3.967, 4.629, 5.203], [7.546, 1.38, 7.773], [0.984, 8.976, 9.075], [7.741, 1.824, 13.069], [3.644, 0.997, 6.685], [3.87, 9.921, 6.255], [9.304, 4.615, 6.246], [4.709, 3.799, 11.279], [1.226, 3.705, 5.494], [9.054, 5.834, 9.482], [8.666, 4.248, 11.704], [8.76, 9.914, 6.427], [3.258, 1.998, 5.438], [0.237, 10.273, 9.682], [5.057, 9.061, 16.466], [5.975, 2.29, 9.619], [5.618, 8.316, 10.618], [8.204, 0.866, 16.705], [2.073, 2.758, 8.361], [1.115, 9.81, 16.675], [3.065, 9.286, 22.424], [3.442, 1.919, 16.622], [10.236, 4.212, 15.042], [1.313, 8.172, 22.71], [3.031, 5.162, 18.359], [1.234, 5.37, 20.121], [4.74, 3.667, 16.914], [10.16, 7.831, 18.526], [1.382, 10.61, 20.044], [4.698, 5.437, 20.319], [3.414, 0.217, 18.203], [3.139, 1.193, 20.099], [3.022, 6.597, 20.031], [4.882, 2.622, 20.549], [10.064, 0.259, 23.812], [8.312, 4.356, 24.238], [4.811, 4.356, 24.246], [1.362, 2.636, 16.946], [8.315, 1.551, 24.187], [1.315, 9.61, 24.236], [4.781, 7.919, 20.496], [1.474, 6.184, 16.086], [1.298, 2.634, 20.542], [10.063, 9.286, 22.423], [8.312, 9.608, 24.238], [4.813, 6.799, 24.189], [3.065, 5.506, 23.814], [10.06, 1.509, 22.228], [3.065, 0.256, 23.815], [1.31, 6.8, 24.181], [8.25, 2.674, 20.555], [1.309, 1.552, 24.185], [9.999, 1.174, 20.203], [10.099, 6.617, 20.133], [3.139, 1.919, 11.92], [6.563, 0.257, 23.815], [3.066, 4.036, 22.424], [8.312, 2.921, 22.712], [6.559, 5.033, 18.702], [6.559, 4.037, 22.425], [3.065, 1.51, 22.232], [4.814, 9.607, 24.242], [1.332, 3.748, 18.843], [6.558, 6.76, 22.233], [8.321, 7.845, 20.593], [6.561, 9.288, 22.422], [8.314, 10.632, 20.492], [10.063, 6.759, 22.228], [8.312, 8.172, 22.712], [6.562, 5.505, 23.816], [1.265, 9.127, 18.614], [5.416, 1.288, 16.354], [4.865, 9.204, 18.786], [6.506, 7.8, 18.572], [6.577, 1.165, 20.148], [1.316, 4.358, 24.238], [3.064, 6.76, 22.231], [4.817, 1.55, 24.191], [0.277, 8.646, 14.391], [8.314, 6.798, 24.182], [4.863, 3.948, 18.938], [6.558, 6.531, 20.094], [10.064, 4.035, 22.423], [4.813, 8.169, 22.713], [1.315, 2.921, 22.711], [10.064, 5.506, 23.811], [6.607, 2.473, 18.524], [8.249, 3.874, 18.845], [4.783, 10.549, 20.385], [4.812, 2.919, 22.715], [6.562, 1.511, 22.231], [7.274, 2.182, 14.574], [2.696, 0.851, 15.175], [4.515, 8.318, 15.004], [9.141, 6.701, 15.802], [10.309, 5.554, 16.196], [3.026, 8.015, 18.538], [1.324, 7.92, 20.543], [8.503, 5.386, 20.149], [2.846, 8.714, 14.811], [5.406, 8.796, 13.416], [10.326, 1.196, 16.966], [9.965, 2.55, 18.682], [1.204, 10.013, 14.724], [3.121, 2.67, 18.711], [7.939, 3.62, 16.771], [8.823, 5.554, 12.679], [0.772, 2.414, 12.498], [3.377, 5.141, 16.201], [3.007, 3.482, 15.067], [9.924, 10.374, 18.538], [7.012, 2.097, 16.404], [8.247, 9.096, 18.854], [4.587, 6.583, 15.302], [1.207, 2.793, 14.448], [10.125, 4.972, 17.992], [6.552, 10.327, 18.606]]}, "run_times": ["melt and quench of 2 cells with the learned potential PET-MAD, 64 runs (170 atoms): 1,964 to 9,350 s each on 4 vCPUs (AMD EPYC, Intel Xeon).", "r²SCAN relaxation, 128 runs (170 atoms): 116 to 1,309 s each on 16 vCPUs (AMD EPYC, Intel Xeon).", "HSE06 single point, 4 runs (170 atoms): 805 to 995 s each on 16 vCPUs (Intel Xeon)."]}